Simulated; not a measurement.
{"title": "Selective deposition: the packing of a layer of SiMe₃(NEt₂) [(diethylamino)trimethylsilane] on bare TiN(100)", "series": [{"series": "Selective deposition: a layer of SiMe₃(NEt₂) [(diethylamino)trimethylsilane] on each surface", "what_changes": "the surface"}, {"series": "Selective deposition: a layer of each inhibitor on bare TiN(100)", "what_changes": "the inhibitor"}], "layer": "a layer of SiC₇H₁₈N from SiMe₃(NEt₂), held by C–Ti bonds", "equation": "SiMe₃(NEt₂) → SiC₇H₁₈N* + ½ H₂", "notation": "A star marks what is bound to the surface.", "method": {"slab": "The slab was cut from the bulk crystal, with 4 atomic layers. The lowest 2 are held at the bulk's places. Its pattern was then repeated in a wider cell. For this record DFT relaxed all but the 80 held atoms of the slab's 160 (Ti₈₀N₈₀), in a periodic cell of 13.36 by 13.36 Å at 90° (1.78 nm²) that is 27.5 Å high.", "dft": "Plane-wave PAW DFT, with a cutoff of 510 eV (around which the plane waves fade out), a 2×2 mesh of k-points shifted from Γ by 0.5 and 0.5 of a step, Gaussian smearing of 0.2 eV and a dipole correction. Each gas is one molecule in a box, at the same cutoff. Structures were converged on r²SCAN+rVV10's own forces, nearly always to 0.04 eV/Å, and to 0.1 unless a doubt says otherwise, by our optimiser, in which a learned potential only chooses the next point. Each energy is then a single point with a search for lower electronic states, magnetic ones included. The values in optB88-vdW, rev-vdW-DF2 and RPBE are such single points on r²SCAN+rVV10's structures, and not those methods' own minima or saddles. RPBE has no dispersion term, so can put a state that dispersion binds, as it does a large adsorbed molecule, far too high.", "form": "Its form is the product of a first reaction on the clean face: scission of one of its C–H bonds on the face's metal atoms. The hydrogen that it leaves on the face is taken to go as H₂, with no barrier calculated. The fragment may well go on to lose more, which this layer leaves out.", "search": "Molecules were added one at a time, from 405 starts in all, which the potential PET-MAD (PET-MAD-S 1.6, learned from r²SCAN without spin), with D3(BJ) added, relaxed and ranked. The molecules could change their sites, and evenly spaced starts were tried too. The best were also annealed from 450 K with a second learned potential. At each listed coverage DFT took a few steps from the best few of each search, and relaxed the lowest. A lower packing may exist."}, "known_errors": ["This method's transition states missed our check against measurements: r²SCAN+rVV10 put 18 of 19, mostly of small molecules on silicon and metals, lower against the gas than experiments do, and was off by 0.38 eV on average (76% of their mean size, or 3.7 decades in a rate at 250 °C), and rev-vdW-DF2 by 0.30 eV (59%). A second check judged r²SCAN+rVV10's mean errors by pass marks that we fixed beforehand. Its measurements are mostly of small molecules, and its desorptions mostly of weakly bound ones, near 200 K. The 55 free-energy barriers to desorption from metals were 22% off, mostly too high, which passes, but is no better than guessing one value for all (rev-vdW-DF2 was 30% off, mostly too low, and misses). Without Au and Ag r²SCAN+rVV10's error is 32%, which would miss. The 31 on bare oxides and graphite were 18% off, which passes (rev-vdW-DF2 was 29% off, and misses). The 20 prefactors of desorption were 1.5 decades off, mostly too high, which only just passes, but is no better than guessing one value for all. The 16 free-energy barriers to a first reaction on metals were 26% off, mostly too low, which misses (rev-vdW-DF2 was 26% off, mostly too low, and misses). The 14 free-energy barriers to a layer's decomposition on metals were 51% off, mostly too high, which misses, and is no better than guessing one value for all (rev-vdW-DF2 was 50% off, and misses). The worst was four times too high, in a perfect layer that left its fragments no free site, and 3 more layers gave no value. The 10 chances that a precursor reacts at a collision were 4.2 decades off, too high in 8, which misses, and is no better than guessing one value for all (rev-vdW-DF2 was 4.0 decades off, too high in 8, and misses). About half of those references are our estimates from the dose that saturates a face, whereas the calculation is for its best site. The 12 chances that H₂ or CH₄ reacts at a collision with a metal were 1.6 decades off, too high in 12, which passes (rev-vdW-DF2 was 1.0 decades off, too high in 10, and passes). The 43 full layers' densities were 27% off, which misses. On metals the outcome was right for 42 of 43 molecules that react on heating, and 18 of 27 that leave whole, which misses. Another 5 of its slowest cases hadn't ended. No rate was checked for a precursor of Mo, Ru or Hf, on a native oxide, or for any precursor on a layer.", "Of 30 random early layers that were searched again, twice as hard and from another seed, 28 (nine on conductors) were compared in r²SCAN+rVV10, as the other two had since been given another form. The full layer's count changed in 10 (36%), by one molecule in seven and by two in three, so its density is rough. At the same coverage the mean energy of adding moved by 0.05 eV on average (4% of its mean size), either way. The first molecule's moved by over 0.1 eV in five, and by 0.69 eV (32%) at most.", "Every molecule takes one form, that of the first on the clean face, and counts only if it lies about as close to the face as that. Later reactions, such as further bonds to the face or cross-links, are left out, as are the barriers to adding each molecule. The cell holds a whole number of molecules, so the density comes in steps of 0.56 per nm². A real layer has disorder and gaps that so small a cell can't show.", "Energies are electronic ones, extrapolated to no smearing, with no zero-point, thermal or entropy terms and no spin–orbit coupling. They hold for this slab and coverage, and the slab's size wasn't varied for this case.", "These are calculated steps on ideal slabs, and no forecast of whether or where a film grows, even where the methods agree. A rule that we built on such steps called 22 of 50 published cases of selective deposition rightly (44%), where always saying “no selectivity” gets 25."], "coverages": {"about": "An energy of adding is the equation's, for each molecule that was added since the row before, and is negative where that is favourable. Heights are those of each molecule's top atom above the clean face's four highest heavy atoms. The hidden share and the widest opening (a circle's diameter) are of the molecules' van der Waals spheres, seen from straight above. The spacing is the mean distance to the nearest molecule's foot. Charges are Bader's, for each molecule's largest fragment. All but the energies are r²SCAN+rVV10's.", "in_order": [{"molecules": 0, "per_nm2": 0.0, "dipole_e_Å": -0.25, "work_function_eV": 2.81}, {"molecules": 1, "per_nm2": 0.6, "energy_of_adding_eV": {"r²SCAN+rVV10": -0.71, "rev-vdW-DF2": -0.4, "optB88-vdW": -0.64, "RPBE": 1.36}, "bonds_to_the_face": {"C–Ti": {"for_each_molecule": 1.0, "mean_Å": 2.19}, "N–Ti": {"for_each_molecule": 1.0, "mean_Å": 2.62}}, "heights_Å": [5.6], "spacing_Å": 13.4, "hidden_share": 0.27, "widest_opening_Å": 10.4, "charge_e": -0.61, "dipole_e_Å": -0.21, "work_function_eV": 2.76}, {"molecules": 2, "per_nm2": 1.1, "bonds_to_the_face": {"C–Ti": {"for_each_molecule": 1.0, "mean_Å": 2.19}, "N–Ti": {"for_each_molecule": 0.5, "mean_Å": 2.58}}, "heights_Å": [5.6, 5.7], "spacing_Å": 6.1, "hidden_share": 0.56, "widest_opening_Å": 5.6, "charge_e": -0.62, "dipole_e_Å": -0.19, "work_function_eV": 2.73}, {"molecules": 3, "per_nm2": 1.7, "is": "the full layer", "bonds_to_the_face": {"C–Ti": {"for_each_molecule": 1.0, "mean_Å": 2.19}, "N–Ti": {"for_each_molecule": 0.3, "mean_Å": 2.59}}, "heights_Å": [5.7, 5.7, 5.7], "spacing_Å": 6.0, "hidden_share": 0.81, "widest_opening_Å": 3.2, "charge_e": -0.61, "dipole_e_Å": -0.24, "work_function_eV": 2.76}, {"molecules": 4, "per_nm2": 2.2, "is": "one more than the full layer", "bonds_to_the_face": {"C–Ti": {"for_each_molecule": 1.0, "mean_Å": 2.19}, "N–Ti": {"for_each_molecule": 0.2, "mean_Å": 2.59}}, "heights_Å": [5.6, 5.7, 6.5, 7.4], "spacing_Å": 5.6, "hidden_share": 0.96, "widest_opening_Å": 0.9, "charge_e": -0.59, "dipole_e_Å": -0.5, "work_function_eV": 3.02}]}, "full_layer": {"criterion": "By our own criterion the layer is full once further molecules would each gain over 0.5 eV less than the first, on average. That is the least limit that we use.", "molecules": 3, "per_nm2": 1.7, "count_by_each_method_among_the_listed_coverages": {"r²SCAN+rVV10": 3, "rev-vdW-DF2": 3, "optB88-vdW": 4, "RPBE": 3}}, "values": [{"quantity": "the energy of adding the first molecule", "eV": {"r²SCAN+rVV10": -0.71, "rev-vdW-DF2": -0.4, "optB88-vdW": -0.64, "RPBE": 1.36}, "agreement": "The slab's 3 methods with dispersion agree on the sign, and span 0.31 eV, or 44% of r²SCAN+rVV10's value. RPBE, without dispersion, has the opposite sign to r²SCAN+rVV10."}, {"quantity": "the mean energy of adding a molecule, up to the full layer", "eV": {"r²SCAN+rVV10": -0.72, "rev-vdW-DF2": -0.42, "optB88-vdW": -0.73, "RPBE": 1.65}, "agreement": "The slab's 3 methods with dispersion agree on the sign, and span 0.31 eV, or 43% of r²SCAN+rVV10's value. RPBE, without dispersion, has the opposite sign to r²SCAN+rVV10."}], "notes": ["On a 3×3 mesh of k-points, r²SCAN+rVV10 moves the first molecule's energy by -0.05 eV (7%).", "On a 3×3 mesh of k-points, r²SCAN+rVV10 moves the full layer's mean energy by -0.05 eV (7%)."], "structure": {"about": "The full layer as r²SCAN+rVV10 relaxed it, in Å, without the hydrogens on carbon. The vacuum lies along +z.", "cell_in_the_plane": [[13.36, 0.0], [0.0, 13.36]], "molecules": ["Si 9.60 6.54 15.66; C 9.61 8.07 14.66; C 7.84 5.91 15.75; C 10.14 6.88 17.44; C 12.78 6.58 15.16; C 12.08 5.26 15.44; N 10.66 5.21 15.01; C 10.16 3.85 15.34; C 10.11 3.45 16.81", "Si 3.93 3.93 15.60; C 4.17 5.46 14.63; C 2.12 3.43 15.53; C 4.31 4.29 17.41; C 4.20 0.95 16.90; C 4.35 1.23 15.40; N 4.96 2.53 15.04; C 6.35 2.63 15.56; C 7.17 1.35 15.51", "Si 0.19 -1.54 15.58; C 0.13 0.03 14.65; C -1.42 -2.49 15.56; C 0.50 -1.14 17.41; C 1.39 -4.34 16.86; C 1.39 -4.03 15.36; N 1.52 -2.62 14.94; C 2.83 -2.02 15.34; C 4.03 -2.94 15.44"], "atoms_of_the_face_that_they_are_bonded_to": "Ti 0.00 -0.01 12.47; Ti 1.35 10.69 12.36; Ti 4.02 5.35 12.46; Ti 9.36 8.01 12.48"}, "notes_on_the_results": {"doubts": ["By r²SCAN+rVV10 this form wouldn't be taken up in 100 s at 100 Pa and then stay for a second, between 100 and 300 °C, so the layer may not form."]}, "run_times": ["search for a layer's packing with the learned potential PET-MAD and D3(BJ), 6 runs (187 to 322 atoms): 665 to 2,021 s each on 32 vCPUs (AMD EPYC, Intel Xeon).", "r²SCAN+rVV10 relaxation, with the learned potential PET-MAD choosing the steps, 3 runs (160 to 214 atoms): 149 to 962 s each on 16 vCPUs (AMD EPYC, Intel Xeon).", "r²SCAN+rVV10 single point, with a search for lower electronic states, 8 runs (160 to 295 atoms): 1,378 to 3,513 s each on 16 vCPUs (AMD EPYC, Intel Xeon).", "anneals by molecular dynamics, and relaxations with a learned potential, and not DFT, 5 runs (187 to 295 atoms): 130 to 221 s each on one shared H100.", "r²SCAN+rVV10 start of a relaxation, with the learned potential PET-MAD choosing the steps, 25 runs (187 to 295 atoms): 158 to 1,502 s each on 16 vCPUs (AMD EPYC, Intel Xeon).", "r²SCAN+rVV10 relaxation of a molecule in the DFT code, with the learned potential PET-MAD choosing the steps, 2 runs (2 to 28 atoms): 13 to 102 s each on 8 vCPUs (AMD EPYC, Intel Xeon).", "r²SCAN+rVV10 single point of a molecule in the DFT code, with a search for lower electronic states, 2 runs (2 to 28 atoms): 14 to 61 s each on 8 vCPUs (AMD EPYC, Intel Xeon).", "search for a layer's weakest molecule with the learned potential PET-MAD and D3(BJ) (241 atoms): 98 s on 16 vCPUs (AMD EPYC).", "rev-vdW-DF2 single point, with a search for lower electronic states, 6 runs (160 to 268 atoms): 327 to 1,216 s each on 16 vCPUs (AMD EPYC, Intel Xeon).", "optB88-vdW single point, with a search for lower electronic states, 6 runs (160 to 268 atoms): 390 to 1,682 s each on 16 vCPUs (AMD EPYC, Intel Xeon).", "RPBE single point, with a search for lower electronic states, 6 runs (160 to 268 atoms): 520 to 1,855 s each on 16 vCPUs (AMD EPYC, Intel Xeon).", "rev-vdW-DF2 single point of a molecule in the DFT code, with a search for lower electronic states, 2 runs (2 to 28 atoms): 14 to 30 s each on 8 vCPUs (AMD EPYC).", "optB88-vdW single point of a molecule in the DFT code, with a search for lower electronic states, 2 runs (2 to 28 atoms): 14 to 366 s each on 8 vCPUs (AMD EPYC, Intel Xeon).", "RPBE single point of a molecule in the DFT code, with a search for lower electronic states, 2 runs (2 to 28 atoms): 7 to 335 s each on 8 vCPUs (AMD EPYC, Intel Xeon).", "r²SCAN+rVV10 single point, with a search for lower electronic states, 3 runs (160 to 241 atoms): 770 to 1,587 s each on 32 vCPUs (AMD EPYC, Intel Xeon)."]}